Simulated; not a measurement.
{"material": "amorphous SiO₂/largely crystalline HfO₂ with an oxide layer of 50% B and 50% Pa, at 3.6×10¹⁴ cations/cm²", "family": "thinner and thicker dipole layers between amorphous silica and largely crystalline hafnia", "design": {"dopant": "Pa", "codopant": "B", "share": 50, "cations": 4}, "added_cations_1e14_per_cm2": {"B": 1.81, "Pa": 1.81}, "method": "Learned potentials made this structure. NEP89 quenched the two films, and PET-MAD relaxed them, and then, with every mass set to 25 u, melted the middle of the stack at 5000 K, held it at 3200 K for 4.5 ps, cooled it to 1400 K in 9 ps and then to 100 K, and relaxed it. r²SCAN at 500 eV (PAW, Γ point, dipole correction) then relaxed it for up to 12 steps, towards 0.12 eV/Å. Atoms tagged 0 stayed where the potentials put them, and those tagged 2 moved as one body. The undoped stacks' and crystalline oxides' values were calculated beforehand in the DFT code, with the same PAW files. A threshold shift is the vacuum step of a blank, which is the same stack with a layer of HfO₂, less this stack's. The blank's layer has as many cations as this one. What HSE06 adds to the blank is taken from a blank with eight. No cell was tested for whether bonds still join the silica to the hafnia.", "check_against_measurements": "At this dose the method failed its check. With La, Al and Y, mean shifts from the blank were 0.165 V off, where predicting no shift gives 0.166, though the three came out in the measured order. From the stack with no layer, which wasn't the check's zero, they were 0.05 V off. The measured values were interpolated or scaled from other doses, and the other elements and quantities are unchecked at this one. No measured shift was compared for B. No measured shift was compared for Pa.", "limits": "There is no silicon channel, gate metal or fixed charge, and the layer was put at the interface by hand. The potentials have no explicit long-range electrostatics. PET-MAD's energies favour large dipoles more than r²SCAN's do, so it probably exaggerates differences between layers. The slab's free faces can set its gap. The melt's height is fixed by an assumed volume for each oxide, which the added thickness mostly repeats.", "note": "This is one small glass. Its step scatters from glass to glass by 0.6 to 1.2 V, depending on the layer, so only the mean of many is a prediction. A state's shares are as the DFT code divides it among the atoms, and another division would give other shares.", "zero_of_the_shifts": "The blank only adds HfO₂ to HfO₂, which should shift nothing, yet its vacuum step lies 0.21 ± 0.05 V from that of the stack with no layer, for an unknown cause. So the zero of these shifts is unsure by about that much, and those from the blank were mostly more negative than the measured ones.", "threshold_shift_of_all_cells_V": {"mean": -0.231, "standard_error": 0.065, "cells": 126, "mean_from_the_stack_with_no_layer": -0.014}, "r2SCAN": {"vacuum_step_hafnia_less_silica_eV": -1.227, "slab_gap_eV": 2.974, "highest_filled_state_shares": {"Si": 0.0, "O": 0.87, "Hf": 0.03, "B": 0.0, "Pa": 0.1}, "lowest_empty_state_shares": {"Si": 0.0, "O": 0.08, "Hf": 0.01, "B": 0.0, "Pa": 0.91}, "threshold_shift_V": -0.318, "largest_force_left_eV_per_angstrom": 0.069, "dopants": {"B": {"effective_coordination_number": 2.75, "oxygen_bond_angstrom": 1.375, "share_of_its_oxygens_on_Si": 0.17, "share_of_its_oxygens_on_Hf": 0.83}, "Pa": {"effective_coordination_number": 4.92, "oxygen_bond_angstrom": 2.128, "share_of_its_oxygens_on_Si": 0.1, "share_of_its_oxygens_on_Hf": 0.9}}, "Si_O_Si_bridges": 45, "oxygens_on_one_Si": 6, "O_O_bonds": 0}, "structure_from_the_learned_potentials": {"cell_angstrom": [10.5, 10.5, 28.0], "elements": "Si O Si Si Si O O O O Si O O Si O O O O O Si O O Si O O Si Si O Si O Si O O O O Si O O Si O Si O O O Si Si O Si Si Si O Si O O O Si O O O O O O O O Si O O O O O Si O O O Hf Hf Hf Hf Hf Hf O Hf O Hf O O O O O Hf Hf O O O O Hf O O O Hf O O O O O Hf O O O O Hf Hf Hf Hf O O O O O O O O Hf O Hf O O O Hf O O O O Hf O O O O Hf O Hf O O Hf O O O O B Pa O O O O O Pa B", "tags": "111101100011101111100011001001100010010001111001001111000110010000110111121221211111212122211222211112121211212212112211112112211122112222221222111111111111", "positions_angstrom": [[9.644, 8.391, 12.073], [8.671, 1.099, 10.048], [6.166, 7.936, 11.894], [2.334, 7.369, 9.753], [8.864, 7.868, 6.59], [9.016, 9.923, 12.131], [1.841, 6.244, 10.851], [5.533, 2.681, 6.927], [7.373, 4.471, 6.287], [2.384, 2.802, 9.143], [2.98, 9.608, 13.064], [9.351, 3.94, 10.563], [5.271, 5.071, 11.964], [10.433, 10.126, 8.818], [4.548, 10.257, 10.861], [0.918, 2.698, 9.775], [6.962, 5.028, 14.949], [3.329, 1.806, 9.964], [8.174, 7.484, 9.683], [9.747, 3.645, 5.638], [7.304, 3.575, 8.732], [9.928, 2.061, 6.019], [9.529, 7.959, 10.481], [8.848, 7.287, 12.916], [4.35, 5.27, 9.047], [6.373, 3.944, 7.438], [2.46, 8.764, 10.565], [0.784, 9.171, 7.806], [3.167, 4.187, 8.928], [2.085, 5.307, 12.19], [1.292, 5.773, 13.497], [6.188, 0.344, 5.909], [8.029, 0.079, 7.754], [1.421, 7.861, 8.492], [0.156, 3.14, 11.109], [2.064, 2.247, 7.68], [4.922, 0.519, 8.261], [6.046, 2.188, 12.08], [10.311, 8.581, 6.669], [8.949, 4.845, 6.42], [3.718, 6.763, 9.127], [0.996, 5.77, 16.643], [7.609, 8.607, 15.586], [8.534, 4.514, 9.292], [4.696, 0.971, 9.821], [1.906, 10.106, 7.123], [2.13, 1.106, 6.546], [8.836, 0.945, 11.655], [5.07, 1.144, 6.761], [5.334, 5.141, 7.779], [3.593, 9.208, 11.613], [4.562, 7.933, 11.782], [5.868, 1.877, 10.489], [7.934, 5.901, 9.833], [7.746, 10.481, 6.148], [3.649, 1.097, 5.963], [9.071, 6.394, 5.915], [5.223, 5.042, 10.361], [6.309, 6.32, 12.374], [9.815, 1.931, 7.648], [0.899, 1.515, 5.548], [7.468, 1.398, 12.515], [9.45, 4.824, 7.977], [9.256, 0.728, 8.586], [8.181, 7.773, 8.075], [7.981, 8.925, 5.708], [6.139, 3.773, 12.375], [10.081, 1.922, 12.023], [8.751, 1.072, 5.431], [1.63, 9.078, 13.892], [6.913, 8.171, 10.469], [1.329, 3.884, 11.917], [0.254, 0.909, 16.646], [7.133, 9.167, 22.14], [0.092, 5.259, 14.994], [8.883, 6.582, 21.041], [5.381, 1.331, 21.038], [8.656, 7.548, 17.26], [5.381, 6.58, 21.042], [6.756, 6.66, 17.143], [6.125, 4.65, 16.728], [1.753, 1.147, 18.899], [8.958, 2.431, 16.801], [5.124, 3.169, 15.682], [1.88, 10.462, 22.509], [7.539, 0.888, 16.522], [0.136, 5.174, 20.562], [2.252, 2.817, 15.421], [0.132, 9.169, 22.14], [1.881, 6.581, 21.045], [0.128, 10.423, 20.556], [9.735, 3.514, 15.29], [5.512, 9.277, 18.194], [3.63, 10.418, 20.554], [0.132, 3.917, 22.142], [7.133, 2.444, 20.75], [1.879, 2.767, 22.566], [5.389, 7.181, 14.652], [7.402, 6.788, 14.303], [0.617, 8.61, 12.703], [9.146, 6.512, 15.492], [8.883, 8.018, 22.568], [9.362, 0.418, 14.766], [5.381, 10.459, 22.511], [7.09, 0.214, 18.414], [0.133, 7.7, 20.75], [1.214, 0.002, 14.637], [3.345, 9.382, 16.655], [8.88, 10.46, 22.515], [3.641, 10.407, 18.431], [8.883, 1.332, 21.04], [3.632, 9.167, 22.139], [0.059, 10.105, 18.424], [1.882, 8.021, 22.569], [5.504, 10.497, 15.132], [8.514, 9.194, 18.434], [7.134, 10.417, 20.555], [3.631, 7.693, 20.753], [1.898, 9.193, 18.633], [0.003, 8.522, 17.102], [1.831, 7.987, 15.022], [1.845, 2.52, 17.366], [0.131, 2.451, 20.748], [7.409, 10.284, 14.565], [1.777, 6.577, 18.96], [7.133, 7.694, 20.751], [8.879, 5.209, 22.512], [2.004, 7.747, 17.092], [8.937, 1.205, 18.809], [3.781, 6.801, 16.995], [5.382, 2.767, 22.565], [3.628, 5.166, 20.559], [0.408, 5.206, 18.527], [2.489, 4.033, 18.64], [7.129, 5.168, 20.557], [3.631, 2.444, 20.751], [5.38, 5.208, 22.515], [3.63, 3.916, 22.142], [8.883, 2.768, 22.568], [1.879, 1.333, 21.037], [5.379, 1.148, 18.981], [5.382, 8.018, 22.565], [7.132, 3.915, 22.14], [1.882, 5.21, 22.521], [6.719, 8.872, 13.086], [4.827, 1.671, 12.979], [4.829, 4.691, 18.478], [3.676, 4.599, 19.092], [5.182, 8.194, 16.343], [7.613, 3.662, 17.44], [3.558, 1.429, 17.127], [9.228, 6.308, 18.726], [3.708, 5.092, 12.463], [0.023, 3.328, 17.868], [4.004, 1.64, 14.99], [0.09, 0.409, 15.304]]}, "structure_after_r2SCAN": {"cell_angstrom": [10.5, 10.5, 28.0], "elements": "Si O Si Si Si O O O O Si O O Si O O O O O Si O O Si O O Si Si O Si O Si O O O O Si O O Si O Si O O O Si Si O Si Si Si O Si O O O Si O O O O O O O O Si O O O O O Si O O O Hf Hf Hf Hf Hf Hf O Hf O Hf O O O O O Hf Hf O O O O Hf O O O Hf O O O O O Hf O O O O Hf Hf Hf Hf O O O O O O O O Hf O Hf O O O Hf O O O O Hf O O O O Hf O Hf O O Hf O O O O B Pa O O O O O Pa B", "tags": "111101100011101111100011001001100010010001111001001111000110010000110111121221211111212122211222211112121211212212112211112112211122112222221222111111111111", "positions_angstrom": [[9.641, 8.444, 12.033], [8.682, 1.139, 10.038], [6.158, 7.995, 11.857], [2.355, 7.401, 9.735], [8.864, 7.868, 6.59], [9.0, 9.968, 12.103], [1.848, 6.298, 10.832], [5.533, 2.681, 6.927], [7.373, 4.471, 6.287], [2.384, 2.802, 9.143], [2.981, 9.709, 12.984], [9.356, 3.965, 10.561], [5.319, 5.125, 11.934], [10.433, 10.126, 8.818], [4.626, 10.284, 10.851], [0.93, 2.725, 9.794], [6.986, 5.094, 14.836], [3.326, 1.798, 9.965], [8.156, 7.494, 9.674], [9.747, 3.645, 5.638], [7.304, 3.575, 8.732], [9.928, 2.061, 6.019], [9.508, 7.989, 10.456], [8.892, 7.33, 12.906], [4.35, 5.27, 9.047], [6.373, 3.944, 7.438], [2.511, 8.826, 10.491], [0.784, 9.171, 7.806], [3.167, 4.187, 8.928], [2.127, 5.372, 12.163], [1.381, 5.91, 13.458], [6.188, 0.344, 5.909], [8.029, 0.079, 7.754], [1.421, 7.861, 8.492], [0.168, 3.188, 11.118], [2.064, 2.247, 7.68], [4.922, 0.519, 8.261], [6.066, 2.262, 12.024], [10.311, 8.581, 6.669], [8.949, 4.845, 6.42], [3.718, 6.763, 9.127], [1.01, 5.912, 16.53], [7.573, 8.774, 15.512], [8.527, 4.525, 9.29], [4.716, 1.0, 9.808], [1.906, 10.106, 7.123], [2.13, 1.106, 6.546], [8.853, 0.993, 11.641], [5.07, 1.144, 6.761], [5.334, 5.141, 7.779], [3.619, 9.258, 11.564], [4.55, 7.965, 11.769], [5.88, 1.94, 10.44], [7.931, 5.911, 9.836], [7.746, 10.481, 6.148], [3.649, 1.097, 5.963], [9.071, 6.394, 5.915], [5.254, 5.061, 10.337], [6.337, 6.384, 12.323], [9.815, 1.931, 7.648], [0.899, 1.515, 5.548], [7.471, 1.454, 12.483], [9.45, 4.824, 7.977], [9.256, 0.728, 8.586], [8.181, 7.773, 8.075], [7.981, 8.925, 5.708], [6.215, 3.838, 12.322], [10.1, 1.958, 12.021], [8.751, 1.072, 5.431], [1.614, 9.214, 13.793], [6.885, 8.2, 10.418], [1.322, 3.964, 11.922], [0.26, 1.06, 16.521], [7.134, 9.349, 22.004], [0.083, 5.455, 14.886], [8.884, 6.765, 20.906], [5.382, 1.513, 20.903], [8.618, 7.727, 17.176], [5.382, 6.762, 20.907], [6.737, 6.802, 16.96], [6.12, 4.758, 16.604], [1.763, 1.329, 18.775], [8.977, 2.586, 16.677], [5.106, 3.275, 15.577], [1.881, 10.644, 22.374], [7.548, 1.042, 16.377], [0.137, 5.356, 20.426], [2.26, 2.919, 15.32], [0.134, 9.352, 22.005], [1.882, 6.763, 20.91], [0.13, 10.606, 20.421], [9.757, 3.707, 15.193], [5.513, 9.47, 18.042], [3.631, 10.601, 20.419], [0.134, 4.099, 22.007], [7.134, 2.626, 20.615], [1.881, 2.95, 22.431], [5.377, 7.259, 14.564], [7.395, 6.885, 14.276], [0.628, 8.711, 12.604], [9.131, 6.66, 15.463], [8.884, 8.2, 22.432], [9.371, 0.587, 14.638], [5.382, 10.642, 22.376], [7.079, 0.386, 18.287], [0.134, 7.882, 20.615], [1.214, 0.153, 14.508], [3.33, 9.554, 16.522], [8.881, 10.642, 22.38], [3.648, 10.566, 18.301], [8.884, 1.514, 20.905], [3.634, 9.349, 22.004], [0.042, 10.277, 18.304], [1.883, 8.203, 22.434], [5.489, 10.626, 15.034], [8.503, 9.376, 18.34], [7.135, 10.599, 20.42], [3.632, 7.875, 20.618], [1.888, 9.374, 18.514], [-0.028, 8.685, 17.0], [1.786, 8.131, 14.931], [1.86, 2.714, 17.281], [0.133, 2.634, 20.612], [7.414, 10.446, 14.491], [1.756, 6.746, 18.833], [7.134, 7.876, 20.616], [8.88, 5.392, 22.377], [1.973, 7.915, 16.998], [8.942, 1.383, 18.662], [3.763, 7.007, 16.893], [5.383, 2.95, 22.429], [3.629, 5.349, 20.424], [0.381, 5.376, 18.403], [2.492, 4.226, 18.528], [7.131, 5.35, 20.421], [3.632, 2.626, 20.616], [5.381, 5.391, 22.379], [3.632, 4.098, 22.007], [8.885, 2.95, 22.433], [1.88, 1.515, 20.902], [5.382, 1.334, 18.848], [5.383, 8.201, 22.43], [7.133, 4.098, 22.005], [1.883, 5.393, 22.386], [6.729, 8.947, 13.018], [4.832, 1.777, 12.916], [4.822, 4.889, 18.35], [3.675, 4.8, 18.983], [5.141, 8.356, 16.191], [7.593, 3.769, 17.328], [3.565, 1.608, 17.03], [9.208, 6.476, 18.615], [3.748, 5.129, 12.417], [0.025, 3.493, 17.752], [3.973, 1.737, 14.91], [0.098, 0.574, 15.185]]}, "run_times": ["melt and quench of 2 cells with the learned potential PET-MAD, 64 runs (156 atoms): 2,902 to 4,770 s each on 4 vCPUs (AMD EPYC).", "r²SCAN relaxation, 127 runs (156 atoms): 248 to 3,036 s each on 16 vCPUs (AMD EPYC, Intel Xeon).", "HSE06 single point, 4 runs (156 atoms): 382 to 562 s each on 16 vCPUs (AMD EPYC)."]}